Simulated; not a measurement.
{"formula": "Sr2Fe3Sb(PO4)6", "space_group": "R3", "property": "band gap", "method": {"name": "HSE06, without phonons or spin–orbit coupling, but for the values that name the coupling", "program": "dft", "known_error": "In our tests on 44 magnetic insulators of 3d metals, HSE06 missed the measured gap, mostly an edge of absorption, by 0.7 eV on average, and was usually too wide."}, "notes": ["Excitations within a partly filled d shell can absorb light far below this gap.", "That is with the moments along c, and is only an estimate, since a magnet's band edges may be other states in the two methods.", "Coordinates of k are in the reciprocal axes of the conventional cell.", "The remaining notes are on the crystal's structure and ground state.", "r²SCAN+U can choose the wrong magnetic order, or give one to a crystal that really has none."], "values": {"band_gap_eV": 4.0, "gap_type": "direct", "valence_top_at": "zone-boundary point k = (0, 0.5, 1)", "conduction_bottom_at": "zone-boundary point k = (0, 0.5, 1)", "least_direct_gap_eV": 4.0, "band_gap_with_spin_orbit_eV": 3.99, "sizes_of_the_largest_moments_within_atomic_spheres_μB": {"Fe": 4.11}}, "structure": {"cell": {"a": 8.332, "c": 22.882}, "sites": [["Sr", "3a", 0, 0, -0.0002], ["Sr", "3a", 0, 0, 0.4957], ["Fe", "3a", 0, 0, 0.1475], ["Fe", "3a", 0, 0, 0.3465], ["Fe", "3a", 0, 0, 0.6426], ["Sb", "3a", 0, 0, 0.8432], ["P", "9b", -0.0001, 0.7082, 0.744], ["P", "9b", 0.0018, 0.2909, 0.2446], ["O", "9b", 0.0731, 0.2064, 0.8993], ["O", "9b", -0.0242, 0.807, 0.4071], ["O", "9b", 0.069, 0.2258, 0.1929], ["O", "9b", 0.0071, 0.8068, 0.688], ["O", "9b", 0.1466, 0.4534, 0.9681], ["O", "9b", 0.1817, 0.7402, 0.4641], ["O", "9b", 0.1317, 0.4991, 0.2511], ["O", "9b", 0.1944, 0.7406, 0.756]], "relaxed_in": "r²SCAN+U (U = 2.5 eV on Fe)", "starting_structure": "a calculated one from the Materials Project"}, "ground_state": {"method": "r²SCAN+U", "program": "dft", "energy_above_hull_meV_per_atom": 0, "band_gap_eV": 2.84, "band_gap_with_spin_orbit_eV": 2.83, "magnetic_order": "ferrimagnetic"}, "notes_on_the_results": {"notes": ["Both edges belong to the minority spin.", "The gap with spin–orbit coupling is HSE06's, less the 0.01 eV that the coupling takes from the gap in r²SCAN+U on this structure."]}, "run_times": {"this_property": ["HSE06 single point with band energies (36 atoms, 16 k-points, bands at 2 k-points, spin-polarised): 1.8 min on 16 vCPUs (AMD EPYC)."]}}